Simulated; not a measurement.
{"film": "amorphous In–Zn oxide (In:Zn = 1:3)", "defect": "an oxygen vacancy", "method": "Plane-wave PAW DFT in VASP 6.6.1, with the potentials In_d, Ga_d_GW, Zn, O and H, at 450 eV, in a periodic amorphous cell of about 72 metal atoms, made self-consistent at the one k-point (¼, ¼, ¼). Each run begins with a rough one in PBEsol, which in a charged cell gives a BRMIX warning, as it starts from neutral atoms. Every run is a single point at a structure that r²SCAN relaxed in our DFT code, in a cell that a learned potential had quenched. A defect's structure is a minimum from a search about one site. It needn't be the lowest there, nor its charge the stable one. The cell has one defect for about 100 O, and a uniform background cancels any charge. Its O are matched to the perfect film's by the least movement, which also names any vacant site, and a distance from the defect is from the nearest of that site and its H. r²SCAN and LAK are meta-GGAs, and HSE06 is a screened hybrid. A shift is a core electron's binding energy, as XPS sees it, less its element's mean in the perfect cell. An initial-state shift has no hole, and is that of the depth of r²SCAN's 1s level, for the metals too. A shift with the hole comes from the cost in total energy of taking an electron from one atom's O 1s, In 3d, Ga 2p or Zn 2p shell and out of the cell, while the valence electrons relax, without spin, and the atoms and the other core electrons are held. That cost less the 1s level's depth is set against its mean over eight O, or two atoms of that metal, drawn at random from the perfect cell, and the difference is added to the initial-state shift. A defect's cell is aligned with the perfect one on the levels of the half of the atoms that lie furthest from the defect. The atoms described are any hydroxyl's O, the nearest metal to any H on metal and, where electrons are trapped, the nearby metal or pair of metals whose spheres gain most s electrons in r²SCAN. Beside an H, those must also match the metals that hold the electrons in our DFT code. If that leaves no O or no metal, the most changed one is added, which is that within 4 Å whose 1s level the defect moves most, up or down. In, Ga and Zn count as bonded to O within 2.65, 2.35 and 2.5 Å, and to H within 2.45, 2.2 and 2.25, and H to O within 1.3.", "film's_making": "The film is modelled by 7 cubic, periodic and stoichiometric cells of 153 atoms, with no surface and no hydrogen of their own. A learned potential cooled each from a melt, at 30 K/ps from 1,900 to 700 K, at no pressure. Most compositions were cooled more slowly, but those like this one then tend to crystallise. 3 more of this film's cells were dropped for beginning to crystallise. r²SCAN relaxed the cells to zero pressure, though a cube keeps a shear stress of about 1 GPa, and aged them: it put a vacancy (neutral, and +2) or a proton at each O, or a hydride beside each metal atom, relaxed, undid that and relaxed again, and kept any form that was over 0.04 eV lower with no O–O or metal–metal bond. A wider search can still find lower ones. A sputtered or ALD film isn't made so, and its structure may differ.", "known_errors": "An initial-state shift can have the wrong sign beside a defect: in our first 450 or so defects, r²SCAN's hole added 0.4 to 1.0 eV at a hydroxyl, and took 0.3 to 1.0 eV from a metal with trapped electrons, 0.2 ± 0.1 from a hydride's metal and 0.1 ± 0.2 from an O beside a vacancy. Beside a charged defect that was alone, with no free carriers, the shifts would be roughly 0.2 eV higher for each positive charge and lower for each negative one, which can be 100% of them, and that isn't added. The few drawn atoms leave the zero of the shifts with a hole unsure by about 0.04 eV, or 8% of a shift of 0.5 eV. In five defects' cells, a cutoff of 600 eV or four k-points moved r²SCAN's shifts by at most 0.01 eV, or 2% of their mean size. Between gases, such shifts were within about 5% of those of PySCF with all electrons, though each metal had only two or three gases. No larger cell was tried, and no second code has repeated a film.", "lab_check": "Against hydroxyls' measured O 1s shifts in eight crystalline hydroxides and oxyhydroxides, r²SCAN's were 14% (0.16 eV) off on average, mostly too small, which passes our bar of 25%. LAK's and HSE06's were 12% off. In amorphous InGaZnO₄, ZnGa₂O₄ and ZnAl₂O₄, seven separations of O 1s from a metal's line, less the same in that metal's own oxide, were 92% (0.23 eV) off in r²SCAN, which misses that bar, though the sources themselves scatter by 0.1 to 0.3 eV. The shifts of metal–metal bonds in GaSe and InSe had the right sign and were 33% too small, but are too few for a test. No shift at a vacancy or a hydride was checked.", "series": "XPS shifts: oxygen vacancies in amorphous In–Zn oxide (In:Zn = 1:3)", "cell": {"name": "cell 2, site 113", "atoms_with_no_defect": "In18 Zn54 O81", "side_Å": 12.27, "film's_density_g/cm³": 6.03}, "charge": "+2", "metals_about_the_vacant_site_in_the_perfect_film": "InZn4", "atoms_within_4_Å_of_the_defect_or_described_below,_by_their_numbers_in_this_cell,_xyz_in_Å": "the vacant site: 0.00 0.00 0.00; Zn 63: -0.37 -1.52 -1.23; Zn 29: -1.65 0.58 1.05; O 96: -1.84 -1.19 0.26; O 108: 1.60 -1.00 -1.20; In 2: 2.02 1.04 -0.37; O 118: 2.22 -0.30 1.33; O 112: -0.25 0.69 2.51; O 131: 0.56 2.20 -1.35; O 79: -2.14 1.68 -0.69; Zn 47: 0.83 -0.91 2.56; Zn 69: -1.07 1.39 -2.33; O 87: -0.79 -0.45 -2.84; Zn 55: 2.78 -1.81 0.24; O 123: -0.18 -2.60 2.44; O 83: -0.77 -3.40 -1.00; O 122: 2.39 2.47 1.19; In 9: -1.16 3.55 -0.35; In 0: -1.54 -3.36 0.98; In 12: 0.97 2.53 2.82; O 104: -2.87 1.59 2.25", "about_this_form": ["A wider search in r²SCAN has since found a lower form at this site and charge."], "atoms": [{"line": "O 1s of atom 96", "is": "the most changed O within 4 Å", "neighbours_(and_how_many_O_each_metal_has)": "Zn at 1.95 Å (4 O), Zn at 2.13 Å (4 O), In at 2.18 Å (5 O), In at 2.30 Å (6 O)", "from_the_defect_Å": 2.21, "in_the_perfect_film": "Zn at 1.94 Å (5 O), In at 2.08 Å (5 O), In at 2.16 Å (6 O)", "moved_from_there_Å": 0.79, "initial-state_shift_in_r²SCAN_eV": 0.35, "of_which_the_change_from_the_perfect_film_eV": 1.09, "shift_with_the_hole_eV": {"r²SCAN": 0.23, "LAK": 0.27, "HSE06": 0.25}}, {"line": "Zn 2p of atom 29", "is": "the most changed metal within 4 Å", "neighbours": "O at 1.95, 1.99, 2.03 and 2.11 Å; nearest metal Zn at 2.89 Å", "from_the_defect_Å": 2.04, "in_the_perfect_film": "O at 1.94, 2.02, 2.05, 2.14 and 2.15 Å; nearest metal Zn at 2.70 Å", "moved_from_there_Å": 0.04, "initial-state_shift_in_r²SCAN_eV": 0.48, "of_which_the_change_from_the_perfect_film_eV": 0.78, "shift_with_the_hole_eV": {"r²SCAN": 0.53, "LAK": 0.59, "HSE06": 0.57}}], "other_atoms_within_4_Å": {"columns": "the atom (and its neighbours), its distance from the defect in Å, its initial-state shift in r²SCAN, and the change in that from the perfect film, in eV", "rows": ["Zn 63 (4 O) 1.99 0.31 0.00", "O 108 (In2Zn2) 2.24 0.56 0.23", "In 2 (5 O, was 6 O) 2.30 0.43 0.08", "O 118 (InZn3, was InZn4) 2.61 0.04 -0.05", "O 112 (In2Zn2) 2.62 0.27 0.47", "O 131 (In2Zn2) 2.64 0.39 0.16", "O 79 (In2Zn2) 2.80 0.49 0.03", "Zn 47 (4 O) 2.84 0.17 0.08", "Zn 69 (5 O, was 4 O) 2.91 0.41 0.08", "O 87 (Zn4) 2.98 0.36 -0.04", "Zn 55 (4 O) 3.32 -0.20 -0.01", "O 123 (In2Zn2) 3.57 0.19 0.04", "O 83 (InZn3) 3.63 -0.16 -0.09", "O 122 (In3Zn) 3.63 0.01 -0.17", "In 9 (5 O) 3.75 0.32 -0.06", "In 0 (6 O) 3.82 0.16 0.38", "In 12 (6 O) 3.91 -0.04 0.03", "O 104 (Zn4) 3.98 0.53 0.13"]}, "initial-state_shifts_in_r²SCAN_of_the_cell's_80_O": {"mean_change_from_the_perfect_film_of_the_11_within_4_Å_eV": 0.16, "greatest_eV": {"here": 0.68, "at_the_same_sites_in_the_perfect_film": 0.61}, "number_over_+0.8_eV": {"here": 0, "at_the_same_sites_in_the_perfect_film": 0}}, "rough_addition_to_the_shifts_beside_the_defect_if_it_were_alone,_with_no_background_or_free_carriers,_as_a_point_charge_in_the_film's_calculated_static_permittivity_eV": 0.41, "mean_seconds_for_one_hole_on_16_vCPUs,_with_the_last_two_starting_from_r²SCAN's_orbitals": {"the start in PBEsol": 179, "r²SCAN": 316, "LAK": 434, "HSE06": 2006}, "run_times": ["r²SCAN ground state, with core levels and field gradients, in VASP, 2 runs (152 to 153 atoms): 330 to 456 s each on 16 vCPUs (Intel Xeon).", "single points with a core hole in r²SCAN, then LAK, then HSE06, in VASP, 2 runs (152 atoms): 2,880 to 2,994 s each on 16 vCPUs (AMD EPYC).", "LAK ground state, with core levels and field gradients, in VASP (152 atoms): 891 s on 16 vCPUs (AMD EPYC).", "HSE06 ground state, with core levels and field gradients, in VASP (152 atoms): 2,450 s on 16 vCPUs (Intel Xeon)."]}